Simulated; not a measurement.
{"formula": "LiGaCl3", "space_group": "Pnma", "property": "band gap under pressure", "method": {"name": "r²SCAN, from cells of slightly less and more volume with the shape and atoms relaxed, at 0 K", "program": "dft", "known_error": "In our tests of r²SCAN on nine mostly stiff crystals without moments, the gap's dE/d ln V was on average 1.0 eV from the measured one and its dE/dP 7 meV per GPa, though a soft crystal's error per GPa can be many times that."}, "notes": ["The remaining notes are on the crystal's structure and ground state.", "The gap of a halide in r²SCAN is typically 25 to 35% too narrow, by our tests."], "caution": "Some of these results are doubtful; see the notes after them.", "values": {"gap_slope_with_pressure_meV_per_GPa": 10.6, "gap_slope_with_log_volume_eV": -0.22, "least_direct_gap_slope_with_log_volume_eV": -0.8, "hydrostatic_bulk_modulus_GPa": 20.8}, "structure": {"cell": {"a": 15.115, "b": 9.711, "c": 6.147}, "sites": [["Li", "8d", 0.1309, 0.0109, 0.1154], ["Ga", "4c", 0.0062, 0.25, 0.5484], ["Ga", "4c", 0.358, 0.25, 0.0857], ["Cl", "4c", 0.1122, 0.25, 0.2922], ["Cl", "4c", 0.3437, 0.25, 0.448], ["Cl", "8d", 0.0324, 0.0666, 0.7649], ["Cl", "8d", 0.2205, 0.5719, 0.4524]], "relaxed_in": "r²SCAN", "starting_structure": "a measured one from the Crystallography Open Database"}, "ground_state": {"method": "r²SCAN", "program": "dft", "energy_above_hull_meV_per_atom": 0, "band_gap_eV": 4.38, "magnetic_order": "none"}, "notes_on_the_results": {"notes": ["With 2% less and more volume (steps of 0.02 in ln V), and the shape and atoms relaxed, the pressure changes by +0.44 and −0.39 GPa, which is a bulk modulus of 20.8 GPa. Each 1% of volume changes a by 0.32%, b by 0.40% and c by 0.29%.", "The r²SCAN gap changes by +5 meV when squeezed and by −3 meV when stretched, so dE/d ln V is −0.22 eV and dE/dP is 10.6 meV per GPa.", "The least direct gap changes by +18 meV when squeezed and by −14 meV when stretched, so its dE/d ln V is −0.80 eV and its dE/dP is 38.5 meV per GPa.", "A slope of under 1 eV in the volume is within the method's error, so even its sign is unsure."]}, "run_times": {"this_property": ["r²SCAN relaxation in a fixed cell, 6 runs (40 atoms, 48 k-points): from 41 s (1 step) to 86 s (6 steps) on 16 vCPUs, summing to 6.3 min.", "r²SCAN single point with band energies, 3 runs (40 atoms, 12 k-points, bands at 41 k-points): 35 to 60 s each on 16 vCPUs (Intel Xeon), summing to 2.5 min.", "Together these used 2.4 vCPU-hours."]}}